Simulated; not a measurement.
{"material": "In(101) on Al-ended AlB₂(0001) (aluminium diboride structure)", "family": "metal films on borides", "design": {"metal": "In(101)", "substrate": "AlB2(0001):Al"}, "interface": "In(101) on Al-ended AlB₂(0001) (aluminium diboride structure)", "metal_structure": "body-centred tetragonal", "model": "A clean film on a clean face, at 0 K. It is strained to a common cell with at least six of its atoms to a layer, and never to a smaller one or a multiple of that, even where the two lattices match, so it usually meets the face at many different sites. The work of adhesion is the work to part them, or twice the metal's surface energy if that is less. The contact angle follows from it by the Young–Dupré equation.", "method": "r²SCAN+rVV10 with PAW at 450 eV, in the DFT code. The learned potential PET-MAD searched for the face's reconstruction and the film's placing, and DFT relaxed the lowest that it found, with the ceramic's lower half held and the film's outer layers rigid. There is no dipole correction. Each material's crystal and surface energy, and an insulator's band edges, were calculated once beforehand, and aren't among this design's timed runs.", "check_against_measurements": {"summary": "The work of adhesion was compared with published wetting, mostly read at second hand (Samsonov 1973, Passerone 2006 and 2007, and others). Nearly all is of liquid drops, whose works were divided by 0.78, the median ratio of the liquids' measured tensions to the calculated surface energies. On 18 pairs, changes were 1.21 J/m² off, against 1.36 for predicting none. All 18 were calculated to wet fully, though 13 were measured at over 90°, perhaps on oxidised faces. Each value is then twice the metal's surface energy, whatever the substrate. With one disputed pair, Cu on TiB₂, the method is no better than predicting no change. The height is unchecked. Those pairs are all on TiB₂, ZrB₂ and HfB₂, so the other borides are unchecked, as are films of Sb, Bi and compounds.", "properties": {"work of adhesion": {"bar": "missed, with an error in a change of 1.21 J/m² where at most 0.45 was allowed, and 55% of signs right where 80% were needed", "least_change_taken_as_resolved": "1.3 J/m²"}}}, "known_limit": "The work to part is the strained film's, while the metal's surface energy is the unstrained one. The contact angle, the cap on the work of adhesion and any interface energy therefore mix the two, and may be biased where the strain changes the film's area by over 5%, as it does in this cell. The size of that bias wasn't calculated.", "warnings": ["This face's ending names its highest atoms, or an ionic crystal's highest cation, which needn't make up its whole outer plane."], "caution": "Some of these results are doubtful; see the notes after them.", "work_of_adhesion_J_per_m2": 1.03, "work_to_part_J_per_m2": 1.12, "work_to_part_before_sides_relax_J_per_m2": 1.23, "work_to_part_by_PET_MAD_J_per_m2": 1.14, "contact_angle_degrees": 0, "metal_surface_energy_J_per_m2": 0.52, "ceramic_surface_energy_mean_of_both_faces_J_per_m2": 1.58, "first_layer_above_highest_ceramic_atom_angstrom": 2.44, "first_layer_to_nearest_ceramic_atom": {"In–B": {"least_angstrom": 4.07, "mean_angstrom": 4.21}, "In–Al": {"least_angstrom": 2.82, "mean_angstrom": 2.9}}, "in_the_top_angstrom_of_a_cell_of_the_bare_face": "1 Al", "area_angstrom2": 69.8, "film_principal_strains": [0.0514, -0.001], "angle_as_laid_between_film_shortest_in_plane_bond_and_face_shortest_repeat_degrees": 19.1, "k_mesh": [3, 3, 1], "crystals": ["AlB₂ is indexed in P6/mmm, with a = 2.994 Å, c = 3.259 Å, as DFT relaxed it. It started from the Materials Project's entry mp-944, which PET-MAD relaxed first."], "structure_relaxed_by_PET_MAD": {"cell_angstrom": [[8.981, 0.0, 0.0], [-4.49, 7.777, 0.0], [0.0, 0.0, 29.513]], "elements": ["B", "B", "B", "B", "B", "B", "B", "B", "B", "B", "B", "B", "B", "B", "B", "B", "B", "B", "Al", "Al", "Al", "Al", "Al", "Al", "Al", "Al", "Al", "B", "B", "B", "B", "B", "B", "B", "B", "B", "B", "B", "B", "B", "B", "B", "B", "B", "B", "Al", "Al", "Al", "Al", "Al", "Al", "Al", "Al", "Al", "B", "B", "B", "B", "B", "B", "B", "B", "B", "B", "B", "B", "B", "B", "B", "B", "B", "B", "Al", "Al", "Al", "Al", "Al", "Al", "Al", "Al", "Al", "In", "In", "In", "In", "In", "In", "In", "In", "In", "In", "In", "In", "In", "In", "In", "In", "In", "In", "In", "In", "In", "In", "In", "In", "In", "In", "In", "In"], "positions_angstrom": [[1.505, 0.861, 5.5], [0.008, 3.454, 5.5], [-1.488, 6.046, 5.5], [4.498, 0.861, 5.5], [3.002, 3.454, 5.5], [1.505, 6.046, 5.5], [7.492, 0.861, 5.5], [5.995, 3.454, 5.5], [4.498, 6.046, 5.5], [0.008, 1.725, 5.5], [-1.489, 4.317, 5.5], [-2.985, 6.91, 5.5], [3.002, 1.725, 5.5], [1.505, 4.317, 5.5], [0.008, 6.91, 5.5], [5.995, 1.725, 5.5], [4.498, 4.317, 5.5], [3.002, 6.91, 5.5], [-4.482, 7.775, 6.964], [-1.488, 2.59, 6.964], [-2.985, 5.183, 6.964], [-1.488, 7.775, 6.964], [1.506, 2.59, 6.964], [0.009, 5.183, 6.964], [1.506, 7.775, 6.964], [4.499, 2.59, 6.964], [3.002, 5.183, 6.964], [1.497, 0.864, 8.723], [0.0, 3.457, 8.723], [-1.497, 6.049, 8.723], [4.49, 0.864, 8.723], [2.994, 3.457, 8.723], [1.497, 6.049, 8.723], [7.484, 0.864, 8.723], [5.987, 3.457, 8.723], [4.49, 6.049, 8.723], [0.0, 1.728, 8.723], [-1.497, 4.321, 8.723], [-2.994, 6.913, 8.723], [2.994, 1.728, 8.723], [1.497, 4.321, 8.723], [0.0, 6.913, 8.723], [5.987, 1.728, 8.723], [4.49, 4.321, 8.723], [2.994, 6.913, 8.723], [-0.008, -0.0, 10.328], [-1.505, 2.59, 10.329], [-3.0, 5.183, 10.33], [2.984, 0.001, 10.328], [1.489, 2.593, 10.329], [-0.008, 5.184, 10.326], [5.978, -0.002, 10.33], [4.483, 2.591, 10.336], [2.987, 5.184, 10.329], [1.486, 0.862, 11.943], [-0.005, 3.454, 11.967], [-1.502, 6.044, 11.966], [4.48, 0.854, 11.981], [2.988, 3.458, 11.98], [1.49, 6.044, 11.967], [7.48, 0.854, 11.944], [5.99, 3.449, 11.98], [4.489, 6.047, 11.943], [-0.006, 1.723, 11.969], [-1.498, 4.315, 11.941], [-3.002, 6.91, 11.966], [2.981, 1.726, 11.979], [1.49, 4.321, 11.94], [-0.01, 6.905, 11.941], [5.983, 1.715, 11.979], [4.491, 4.321, 11.978], [2.988, 6.908, 11.967], [-0.014, -0.002, 13.653], [-1.493, 2.55, 13.603], [-2.954, 5.183, 13.61], [2.937, 0.002, 13.593], [1.465, 2.639, 13.6], [-0.017, 5.183, 13.65], [5.954, -0.047, 13.608], [4.487, 2.59, 13.554], [3.016, 5.216, 13.597], [5.979, 8.969, 16.035], [8.938, 10.424, 16.3], [6.219, 12.29, 16.035], [4.206, 14.899, 16.043], [2.974, 11.8, 16.062], [9.209, 13.699, 16.053], [11.687, 8.531, 16.065], [3.8, 9.903, 18.672], [6.923, 11.002, 18.763], [4.393, 13.233, 18.681], [1.838, 15.411, 18.736], [10.195, 12.154, 18.746], [7.574, 14.326, 18.674], [9.558, 8.738, 18.786], [4.379, 8.055, 21.314], [7.587, 9.166, 21.314], [5.021, 11.388, 21.314], [2.455, 13.61, 21.314], [10.794, 10.277, 21.314], [8.228, 12.499, 21.314], [5.662, 14.721, 21.314], [5.6, 9.716, 24.013], [8.807, 10.827, 24.013], [6.242, 13.049, 24.013], [3.676, 15.271, 24.013], [3.034, 11.938, 24.013], [9.449, 14.16, 24.013], [11.373, 8.605, 24.013]]}, "structure_relaxed_by_DFT": {"cell_angstrom": [[8.981, 0.0, 0.0], [-4.49, 7.777, 0.0], [0.0, 0.0, 29.513]], "elements": ["B", "B", "B", "B", "B", "B", "B", "B", "B", "B", "B", "B", "B", "B", "B", "B", "B", "B", "Al", "Al", "Al", "Al", "Al", "Al", "Al", "Al", "Al", "B", "B", "B", "B", "B", "B", "B", "B", "B", "B", "B", "B", "B", "B", "B", "B", "B", "B", "Al", "Al", "Al", "Al", "Al", "Al", "Al", "Al", "Al", "B", "B", "B", "B", "B", "B", "B", "B", "B", "B", "B", "B", "B", "B", "B", "B", "B", "B", "Al", "Al", "Al", "Al", "Al", "Al", "Al", "Al", "Al", "In", "In", "In", "In", "In", "In", "In", "In", "In", "In", "In", "In", "In", "In", "In", "In", "In", "In", "In", "In", "In", "In", "In", "In", "In", "In", "In", "In"], "positions_angstrom": [[1.505, 0.861, 5.5], [0.008, 3.454, 5.5], [-1.488, 6.046, 5.5], [4.498, 0.861, 5.5], [3.002, 3.454, 5.5], [1.505, 6.046, 5.5], [7.492, 0.861, 5.5], [5.995, 3.454, 5.5], [4.498, 6.046, 5.5], [0.008, 1.725, 5.5], [-1.489, 4.317, 5.5], [-2.985, 6.91, 5.5], [3.002, 1.725, 5.5], [1.505, 4.317, 5.5], [0.008, 6.91, 5.5], [5.995, 1.725, 5.5], [4.498, 4.317, 5.5], [3.002, 6.91, 5.5], [-4.482, 7.775, 6.964], [-1.488, 2.59, 6.964], [-2.985, 5.183, 6.964], [-1.488, 7.775, 6.964], [1.506, 2.59, 6.964], [0.009, 5.183, 6.964], [1.506, 7.775, 6.964], [4.499, 2.59, 6.964], [3.002, 5.183, 6.964], [1.497, 0.864, 8.723], [0.0, 3.457, 8.723], [-1.497, 6.049, 8.723], [4.49, 0.864, 8.723], [2.994, 3.457, 8.723], [1.497, 6.049, 8.723], [7.484, 0.864, 8.723], [5.987, 3.457, 8.723], [4.49, 6.049, 8.723], [0.0, 1.728, 8.723], [-1.497, 4.321, 8.723], [-2.994, 6.913, 8.723], [2.994, 1.728, 8.723], [1.497, 4.321, 8.723], [0.0, 6.913, 8.723], [5.987, 1.728, 8.723], [4.49, 4.321, 8.723], [2.994, 6.913, 8.723], [-0.003, 0.001, 10.318], [-1.501, 2.595, 10.32], [-2.996, 5.185, 10.323], [2.992, 0.002, 10.318], [1.495, 2.594, 10.319], [-0.003, 5.186, 10.321], [5.983, 0.002, 10.319], [4.488, 2.595, 10.323], [2.991, 5.185, 10.32], [1.493, 0.867, 11.958], [-0.003, 3.462, 11.992], [-1.498, 6.05, 11.992], [4.486, 0.864, 11.989], [2.99, 3.461, 11.991], [1.49, 6.05, 11.994], [7.48, 0.865, 11.963], [5.986, 3.46, 11.99], [4.488, 6.053, 11.966], [-0.002, 1.726, 11.989], [-1.5, 4.322, 11.971], [-3.0, 6.917, 11.99], [2.989, 1.731, 11.991], [1.494, 4.324, 11.967], [-0.005, 6.916, 11.962], [5.984, 1.73, 11.987], [4.487, 4.325, 11.994], [2.992, 6.917, 11.984], [-0.007, 0.002, 13.688], [-1.496, 2.578, 13.649], [-2.988, 5.198, 13.671], [2.974, -0.003, 13.639], [1.479, 2.599, 13.646], [-0.012, 5.194, 13.686], [5.994, -0.004, 13.653], [4.494, 2.597, 13.642], [2.994, 5.206, 13.646], [6.135, 8.722, 16.028], [8.945, 10.412, 16.461], [6.12, 12.018, 16.05], [4.484, 14.914, 16.056], [2.859, 11.941, 16.107], [8.951, 13.662, 16.084], [11.814, 8.702, 16.108], [3.766, 9.904, 18.801], [6.889, 11.001, 18.869], [4.387, 13.231, 18.677], [1.822, 15.46, 18.863], [10.172, 12.204, 18.835], [7.58, 14.338, 18.792], [9.566, 8.706, 18.901], [4.386, 8.053, 21.405], [7.593, 9.164, 21.405], [5.027, 11.386, 21.405], [2.461, 13.608, 21.405], [10.8, 10.275, 21.405], [8.234, 12.497, 21.405], [5.668, 14.719, 21.405], [5.606, 9.714, 24.104], [8.814, 10.825, 24.104], [6.248, 13.047, 24.104], [3.682, 15.269, 24.104], [3.04, 11.936, 24.104], [9.455, 14.158, 24.104], [11.379, 8.603, 24.104]]}, "work_of_adhesion_is_capped": "The calculated work to part is larger than the metal's own work of cohesion, so the work of adhesion is the latter. The work to part is the interface's, and a margin of under about 0.1 J/m² doesn't settle which would break first.", "notes_on_the_results": {"warnings": ["The first layer's atoms have moved sideways against one another by 0.6 Å in rms, so that layer has turned or rearranged under the rest of the film, and the results are for that structure. In PET-MAD this placing takes 1.14 J/m² to part, against a median of 1.14 for all 16."]}, "run_times": ["search of a film's placings with PET-MAD (109 atoms): 65 s on 16 vCPUs (AMD EPYC).", "r²SCAN+rVV10 relaxation of a slab, 5 runs (28 to 109 atoms): 48 to 158 s each on 16 vCPUs (AMD EPYC, Intel Xeon)."]}